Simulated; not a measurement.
{"formula": "Ba3Zr2S6", "space_group": "R-3c", "property": "relaxed structure and formation energy", "method": {"name": "r²SCAN+rVV10", "program": "dft"}, "notes": ["A learned potential took the relaxation's first steps, and DFT finished it. No distortion of lower symmetry was looked for, except any that an order of spins or orbitals brings, so the crystal may be unstable against one.", "The hull is built from a list of measured and predicted phases of these elements, in the same method. Most of those were relaxed by a learned potential and then loosely by DFT, which in a few left the potential's cell as it was.", "In our tests the cohesive energies of 22 transition metals missed by 0.4 eV per atom on average, and a compound carries its elements' errors in proportion.", "The states at the Fermi level are averaged over about 0.1 eV.", "A label such as Zr1 counts that element's sites, in the structure's order.", "The formation energy is relative to bcc Ba, ω-Zr (lower in r²SCAN+rVV10 than its usual form) and orthorhombic S₈.", "Our list of phases has no other structure of this formula, so none was compared."], "values": {"formation_energy_eV_per_atom": -2.23, "energy_above_hull_meV_per_atom": 0, "cohesive_energy_eV_per_atom": 5.6, "band_gap_eV": 0.0, "states_at_fermi_level_per_eV_per_atom": 0.23, "unenhanced_sommerfeld_coefficient_mJ_per_K2_per_mol_of_atoms": 0.55, "density_g_per_cm3": 4.67, "volume_Å3_per_atom": 25.42, "magnetic_order": "none", "dimensions_of_bonding": 3, "is_polar": false, "nearest_neighbours_Å": {"Zr–S": 2.58, "Ba–S": 3.12}, "neighbours": {"Ba": "8 S at 3.12 to 3.33 Å", "Zr1": "6 S at 2.65 Å and 2 Zr at 3.30 Å [distorted ZrS₆ trigonal prism]", "Zr2": "6 S at 2.58 Å and 2 Zr at 3.30 Å [ZrS₆ octahedron, angles 86 to 94°]", "S": "2 Zr at 2.58 and 2.65 Å (78° apart) and 4 Ba at 3.12 to 3.33 Å"}, "shortest_distances_of_other_pairs_Å": {"Ba–Zr": 3.94}, "lowest_mixture_of_other_formulas": [{"formula": "Ba2ZrS4", "space_group": "I4/mmm", "share_of_atoms": 0.636, "formation_energy_eV_per_atom": -2.249, "structure_is_from": "the Materials Project"}, {"formula": "BaS", "space_group": "Fm-3m", "share_of_atoms": 0.182, "formation_energy_eV_per_atom": -2.448, "structure_is_from": "the Materials Project"}, {"formula": "ZrS", "space_group": "P-6m2", "share_of_atoms": 0.182, "formation_energy_eV_per_atom": -1.906, "structure_is_by_analogy": true}], "energy_above_that_mixture_meV_per_atom": -7}, "structure": {"cell": {"a": 12.122, "c": 13.185}, "sites": [["Ba", "18e", 0.3803, 0, 0.25], ["Zr", "6a", 0, 0, 0.25], ["Zr", "6b", 0, 0, 0], ["S", "36f", 0.0261, 0.1788, 0.3794]], "relaxed_in": "r²SCAN+rVV10", "before_relaxation": {"source": "a guess, made by putting other elements into another crystal's structure, and relaxing or resizing it with learned potentials", "space_group": "R-3c", "cell": {"a": 12.206, "c": 13.217}, "sites": [["Ba", "18e", 0.3821, 0, 0.25], ["Zr", "6a", 0, 0, 0.25], ["Zr", "6b", 0, 0, 0], ["S", "36f", 0.023, 0.1776, 0.3793]]}}, "notes_on_the_results": {"notes": ["Through its 8 S, Ba shares faces with 4 Ba and 2 Zr, edges with 4 Ba and 3 Zr, and corners with 4 Ba and 4 Zr. Through its 6 S, Zr1 shares faces with 2 Zr, edges with 9 Ba, and corners with 6 Ba. Through its 6 S, Zr2 shares faces with 6 Ba and 2 Zr, and corners with 6 Ba.", "The relaxed crystal is itself among the listed phases, one built by analogy with a form of Ba₃Cr₂S₆.", "No lower state came from starting with parallel or opposed spins. The first, coarse run had moments, which died in the relaxation."], "on_the_method": {"known_error": "On compounds with a large volume per atom in our tests, it missed measured formation enthalpies by 0.06 eV per atom and volumes by 1.7% on average. Its competing phases and elements may have used any of our builds. Put on one zero, their energies agreed within 0.13 meV per atom in nine of ten, but about one magnetic run in fifty ended in another state."}}, "run_times": {"relaxation_and_ground_state": ["The learned potential PET-MAD, first guess at the structure, which DFT may not use (22 atoms): 12 s on 4 vCPUs (AMD EPYC).", "r²SCAN+rVV10 single point, 11 runs: from 8 s (22 atoms, 80 k-points, light settings) to 22 s (44 atoms, 40 k-points, spin-polarised, light settings) on 16 vCPUs (AMD EPYC), summing to 2.4 min.", "r²SCAN+rVV10 relaxation, 2 runs (22 atoms, 108 k-points, spin-polarised, 5 steps): 22 to 26 s each on 16 vCPUs (AMD EPYC).", "r²SCAN+rVV10 single point with band energies (22 atoms, 108 k-points, bands at 69 k-points): 22 s on 16 vCPUs (AMD EPYC).", "Together these used 57 vCPU-minutes."]}}